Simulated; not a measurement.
{"formula": "C12H12Br4N2O4", "space_group": "C2/c", "property": "effective masses", "method": {"name": "r²SCAN+rVV10 without spin–orbit coupling or phonons, as the bare bands' conductivity masses, averaged over each edge's carriers at 300 K", "program": "The DFT code and BoltzTraP2 26.3.1", "known_error": "We have no test on crystals of molecules or on bands as narrow as its electrons', whose masses depend strongly on the functional, and whose real carriers often hop as small polarons."}, "notes": ["A carrier's mass is the harmonic mean over directions.", "The distance to the next band is the least at one k-point, among the states within 0.1 eV of the edge.", "A density-of-states mass gives the effective density of states at 300 K, and can lie under the conductivity mass where a band isn't parabolic.", "Values are capped at 50 mₑ. A heavier mass is only rough, and the interpolation's noise can make it far too light.", "Coordinates of k are in the reciprocal axes of the conventional cell.", "The remaining notes are on the crystal's structure and ground state.", "In a crystal of molecules, the gap in r²SCAN+rVV10 was typically 35 to 45% narrower than by G₀W₀ in our tests."], "structure": {"cell": {"a": 21.634, "b": 6.213, "c": 12.705, "beta": 116.03}, "sites": [["C", "8f", 0.0322, 0.0235, 0.2446], ["C", "8f", 0.046, 0.0985, 0.6713], ["C", "8f", 0.1124, 0.1137, 0.6617], ["C", "8f", 0.179, 0.444, 0.6813], ["C", "8f", 0.1902, 0.2848, 0.855], ["C", "8f", 0.241, 0.4724, 0.881], ["H", "8f", 0.1023, 0.1373, 0.5704], ["H", "8f", 0.1416, 0.0357, 0.194], ["H", "8f", 0.1555, 0.3053, 0.8959], ["H", "8f", 0.2172, 0.1309, 0.8819], ["H", "8f", 0.2056, 0.0815, 0.0777], ["H", "8f", 0.2334, 0.4011, 0.4336], ["O", "8f", 0.1636, 0.4795, 0.5785], ["O", "8f", 0.2274, 0.4373, 0.268], ["N", "8f", 0.1533, 0.2936, 0.7282], ["Br", "8f", 0.024, 0.2879, 0.9278], ["Br", "8f", 0.0978, 0.2217, 0.3489]], "relaxed_in": "r²SCAN+rVV10", "starting_structure": "a measured one from the Crystallography Open Database"}, "values": {"electron_mass_mₑ": 9.5, "electron_masses_by_direction_mₑ": {"at 2° from c": 5.8, "along b": 7.6, "at 2° from the normal to the bc plane": "over 50"}, "electron_density_of_states_mass_mₑ": 7.9, "effective_density_of_conduction_states_at_300_K_per_cm3": 5.5e+20, "conduction_bottom_at": "near k = (0, 0.55, 0)", "distance_to_the_next_conduction_band_eV": 0.0, "hole_mass_mₑ": 2.4, "hole_masses_by_direction_mₑ": {"along b": 1.2, "along c": 2.2, "normal to the bc plane": "over 50"}, "hole_density_of_states_mass_mₑ": 3.1, "effective_density_of_valence_states_at_300_K_per_cm3": 1.4e+20, "valence_top_at": "Γ", "distance_to_the_next_valence_band_eV": 0.03}, "ground_state": {"method": "r²SCAN+rVV10", "program": "dft", "energy_above_hull_meV_per_atom": 307, "magnetic_order": "none"}, "notes_on_the_results": {"notes": ["Electrons, whose edge lies at a point near k = (0, 0.55, 0): 5.85 mₑ at 2° from c, 7.64 along b and 71 at 2° from the normal to the bc plane, with a harmonic mean of 9.50. Their density-of-states mass, with all bands and valleys, is 7.87 mₑ. At the edge's own wavevector, the next band lies 0.11 eV higher. Among the states within 0.1 eV of the edge, that vertical distance falls to zero.", "Holes, whose edge lies at Γ: 1.22 mₑ along b, 2.24 along c and 94 normal to the bc plane, with a harmonic mean of 2.35. Their density-of-states mass, with all bands and valleys, is 3.09 mₑ. At the edge's own wavevector, the next band lies 0.23 eV lower. Among the states within 0.1 eV of the edge, that vertical distance falls to about 0.03 eV.", "The remaining notes are on the crystal's structure and ground state.", "Its volume ends 6% smaller than in the measured structure from which it began. The calculation leaves out thermal and zero-point expansion."]}, "run_times": {"this_property": ["r²SCAN+rVV10 single point with band energies, 6 runs (68 atoms, 16 k-points): from 17 s (bands at 1 k-point) to 69 s (bands at 320 k-points) on 16 vCPUs, summing to 4.3 min.", "BoltzTraP2, band interpolation and Boltzmann transport (68 atoms, 11 bands, 432 irreducible k-points): 5 s on 4 vCPUs (AMD EPYC).", "Together these used 69 vCPU-minutes."]}}